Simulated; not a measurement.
{"material": "HfO2 with La on 6.25% of the cation sites and Ta on 6.25% of the cation sites, stress-free", "series": ["Fluorite oxides with 2 La on cation sites and 2 Ta on cation sites, in a cell of 32 formula units, stress-free: the host changes", "HfO2 with 2 X on cation sites and 2 Ta on cation sites, in a cell of 32 formula units, stress-free: the element X changes", "HfO2 with 2 La on cation sites and 2 X on cation sites, in a cell of 32 formula units, stress-free: the element X changes", "HfO2 with n La on cation sites and n Ta on cation sites, in a cell of 32 formula units, stress-free: the number n changes"], "method": "Plane-wave PAW DFT in our DFT code, with static nuclei, in a neutral periodic cell of 32 formula units, Hf28La2Ta2O64. Structures were searched with the learned potential PET-MAD, which also proposed the steps, and relaxed on r²SCAN+rVV10's forces at the k-point (¼, ¼, ¼). Values in r²SCAN, PBEsol and LDA are each relaxed again in that functional, on its own lattice, and HSE06's are single points on the r²SCAN+rVV10 structures. Energies, gaps and charges are taken on four k-points that include Γ, after a search for lower electronic states, which also tries spin in the main method, and in the others if the gap is narrow. A gap is between the last filled and the first empty level there, a defect's included. The smooth cutoff is centred at 570 eV, or 510 eV in HSE06. The cell's edges are free and its angles held. The polar phase's long axis is a, its polar and spacer layers alternate along b, and its polar axis is c. Space groups are those of the pure oxides. The starting state was tested for a plateau by relaxing its atoms further, towards 0.001 eV/Å, and then its cell if they moved, and any fall of over 0.5 meV per formula unit was kept. The reversed states and any minimum on a route weren't tested so. The cations are in one fixed quasi-random arrangement. Coordinations are Hoppe's effective ones, with their weighted bond lengths. The dopants' and vacancies' sites aren't searched again in the reversed state, so it can differ in energy. Uniform reversal is a climbing elastic band on which the rows of anions along c are held in step, as is the ions' net shift along a and b. The atoms are otherwise free. A barrier is its top over the starting state. That top wasn't tested for a second unstable direction, so a lower way may lie beside it. The polarisation is half the charge that a reversal moves along c, by Berry phases. Those phases, and the images' and the reversed state's energies, are at (¼, ¼, ¼). The steepest slope is the field along c at which the band's own path would run downhill throughout. Nothing is relaxed in a field, so it only estimates the intrinsic coercive field. Real films switch by nuclei and moving walls, at lower fields. The free path holds no atoms, and its barrier depends on the cell's size. It was searched with PET-MAD, on which its way between the saddles rests. The other methods have only the saddle that is highest in the main one.", "known_errors": ["The checks against measurements give mean differences, for r²SCAN+rVV10 unless another method is named. Our marks were set beforehand. A value's is in brackets, and changes between compositions or stresses have to be within 50% of their size, with 80% going the right way.", "The polarisation by the tetragonal route, against spontaneous ones inferred from Y-doped HfO2 films: 12% off on 3 values (mark 20%). This met our marks.", "That polarisation, against √3 times the remanent one of (111) HfO2 films with Ce, Y or Zr: 2.1 times as large on 5 values (mark 20%); the changes are 46% off; 2 of 2 go the right way. This missed our marks. A remanent value counts only the part of a film that is polar and switches.", "The steepest slope of a uniform reversal's energy against its polarisation, on the route where it's least, against the coercive fields along c of (111) HfO2 films with Ce, Y or Zr: 7.7 times as large on 5 values (mark 50%). This missed our marks. Films switch by nuclei and moving walls.", "Barriers have no measured values. Other dopants weren't checked, nor the effects of vacancies or strain.", "VASP's r²SCAN+rVV10 differs by 4% on 22 barriers (of 74 meV per formula unit on average).", "In undoped crystals, on 24 barriers (of 106 meV per formula unit on average), the differences from the RPA are 5% for r²SCAN+rVV10, 7% for r²SCAN, 5% for PBEsol, 9% for LDA and 12% for HSE06.", "The free path is searched twice, the second time harder, and the lower sound one is kept. ", "Our DFT code warns that the Berry phases' mesh is coarse, but 2×2×4 k-points changed 15 polarisations by 0.3% at most.", "Another quasi-random arrangement of the dopants changed 48 uniform barriers by 11% on average, and 37 meV per formula unit at most."], "doubts": ["Some of these results are doubtful; see the notes after them."], "starting_state": {"r²SCAN+rVV10": {"a_b_c_A": [5.255, 5.058, 5.079], "volume_per_cation_site_A3": 33.75, "by_element": {"La": {"coordination": 6.8, "bond_A": 2.365, "bader_charge_e": 2.15}, "Hf": {"coordination": 6.7, "bond_A": 2.134, "bader_charge_e": 2.73}, "Ta": {"coordination": 6.5, "bond_A": 2.045, "bader_charge_e": 3.03}, "O": {"coordination": 3.3, "bond_A": 2.131, "bader_charge_e": -1.36}}, "mean_anion_shifts_from_fluorite_A": {"tetragonal_along_a": 0.351, "polar_along_c": 0.282, "antipolar_along_c": 0.28}}, "gap_eV": {"r²SCAN+rVV10": 4.16, "HSE06": 5.31}}, "uniform_reversal": {"by the tetragonal structure": {"motion": "The threefold oxygens go back through their fluorite sites, and the same layers end polar.", "barrier_meV_per_formula_unit": {"r²SCAN+rVV10": 59.2, "r²SCAN": 56.7, "PBEsol": 54.6, "LDA": 54.4, "HSE06": 53.3}, "polarisation_uC_per_cm2": {"r²SCAN+rVV10": 52.1, "r²SCAN": 49.8, "PBEsol": 52.2, "LDA": 54.7}, "steepest_slope_as_a_field_there_and_back_MV_per_cm": {"r²SCAN+rVV10": [14.2, 15.1], "r²SCAN": [12.8, 13.9], "PBEsol": [13.6, 14.7], "LDA": [14.1, 14.8]}, "reversed_state's_energy_meV_per_formula_unit": {"r²SCAN+rVV10": -6.0, "r²SCAN": -6.0, "PBEsol": -5.7, "LDA": -5.9}, "r²SCAN+rVV10": {"band": "It began as a straight one by the undistorted tetragonal structure, since a band by way of the relaxed tetragonal minimum was higher.", "anions'_mean_travel_against_the_cations_A": 0.563, "effective_charge_of_an_anion_over_that_travel_e": -1.95, "images": {"charge_switched_uC_per_cm2": [0.0, 6.7, 13.1, 19.9, 27.0, 33.9, 50.2, 69.4, 76.1, 83.7, 90.7, 97.5, 104.3], "energy_meV_per_formula_unit": [0.0, 7.3, 24.7, 43.8, 55.8, 59.0, 52.7, 58.4, 55.8, 42.4, 21.0, 1.9, -6.0], "largest_force_left_eV_per_A": 0.04}}, "top": {"r²SCAN+rVV10": {"a_b_c_A": [5.243, 5.091, 5.079], "volume_per_cation_site_A3": 33.89, "by_element": {"La": {"coordination": 7.6, "bond_A": 2.402, "bader_charge_e": 2.15}, "Hf": {"coordination": 6.3, "bond_A": 2.127, "bader_charge_e": 2.73}, "Ta": {"coordination": 4.8, "bond_A": 1.962, "bader_charge_e": 3.01}, "O": {"coordination": 3.1, "bond_A": 2.124, "bader_charge_e": -1.36}}, "mean_anion_shifts_from_fluorite_A": {"tetragonal_along_a": 0.294, "polar_along_c": 0.092, "antipolar_along_c": 0.072}}, "gap_eV": {"r²SCAN+rVV10": 4.39, "HSE06": 5.55}}}, "with the layers changing roles": {"motion": "The spacer layers turn polar as the polar ones turn into spacers. Halfway is the Pbcn structure, or the tetragonal one where the antipolar shift vanishes.", "barrier_meV_per_formula_unit": {"r²SCAN+rVV10": 68.0, "r²SCAN": 42.2, "PBEsol": 66.5, "LDA": 111.8, "HSE06": 31.9}, "HSE06_along_the_band": {"about": "The r²SCAN+rVV10 top is image 8, where the start is 0. HSE06 was run on each inner image whose r²SCAN+rVV10 energy over the start is positive and exceeds 80% of HSE06's at that top, and its highest counts as its top. Its own path wasn't relaxed.", "energy_by_image_meV_per_formula_unit": {"2": 23.2, "3": 31.9, "4": 25.7, "5": 5.6, "6": -12.0, "7": 5.4, "8": 25.8, "9": 31.7, "10": 22.4}}, "another_way": "In r²SCAN+rVV10 this band keeps an antipolar shift halfway, as the Pbcn structure does. A second band to the same state, begun by the tetragonal structure, has a barrier of 60.8 meV per formula unit. So this route's other values aren't for the lowest way to that state.", "polarisation_uC_per_cm2": {"r²SCAN+rVV10": 52.5, "r²SCAN": 50.2, "PBEsol": 52.5, "LDA": 55.0}, "steepest_slope_as_a_field_there_and_back_MV_per_cm": {"r²SCAN+rVV10": [12.5, 13.6], "r²SCAN": [13.4, 14.3], "PBEsol": [12.1, 13.4], "LDA": [16.3, 17.1]}, "reversed_state's_energy_meV_per_formula_unit": {"r²SCAN+rVV10": -3.3, "r²SCAN": -3.3, "PBEsol": -3.0, "LDA": -2.9}, "antipolar_shift_near_halfway_A": {"r²SCAN+rVV10": 0.39, "r²SCAN": 0.4, "PBEsol": 0.39, "LDA": 0.37}, "r²SCAN+rVV10": {"anions'_mean_travel_against_the_cations_A": 0.566, "effective_charge_of_an_anion_over_that_travel_e": -1.95, "images": {"charge_switched_uC_per_cm2": [0.0, 9.7, 20.5, 30.9, 40.4, 48.3, 52.5, 57.4, 65.2, 74.5, 84.3, 95.2, 105.0], "energy_meV_per_formula_unit": [0.0, 13.4, 41.5, 61.4, 67.0, 62.1, 55.7, 62.0, 68.0, 61.9, 41.7, 10.8, -3.3], "largest_force_left_eV_per_A": 0.07}}, "top": {"r²SCAN+rVV10": {"a_b_c_A": [5.544, 5.023, 5.141], "volume_per_cation_site_A3": 35.79, "by_element": {"La": {"coordination": 6.5, "bond_A": 2.37, "bader_charge_e": 2.16}, "Hf": {"coordination": 5.8, "bond_A": 2.089, "bader_charge_e": 2.73}, "Ta": {"coordination": 5.7, "bond_A": 1.999, "bader_charge_e": 3.04}, "O": {"coordination": 2.8, "bond_A": 2.089, "bader_charge_e": -1.36}}, "mean_anion_shifts_from_fluorite_A": {"tetragonal_along_a": 0.479, "polar_along_c": -0.078, "antipolar_along_c": 0.313}}, "gap_eV": {"r²SCAN+rVV10": 4.55, "HSE06": 5.71}}}, "across the cation planes": {"motion": "The threefold oxygens go on through a plane of cations, by the Pbcm structure. That moves charge the opposite way to the other two routes.", "barrier_meV_per_formula_unit": {"r²SCAN+rVV10": 150.2, "r²SCAN": 162.1, "PBEsol": 151.1, "LDA": 148.8, "HSE06": 178.9}, "polarisation_uC_per_cm2": {"r²SCAN+rVV10": 68.2, "r²SCAN": 69.8, "PBEsol": 68.3, "LDA": 67.9}, "steepest_slope_as_a_field_there_and_back_MV_per_cm": {"r²SCAN+rVV10": [17.5, 16.8], "r²SCAN": [18.5, 17.6], "PBEsol": [18.3, 17.5], "LDA": [18.8, 18.1]}, "reversed_state's_energy_meV_per_formula_unit": {"r²SCAN+rVV10": 0.8, "r²SCAN": 0.8, "PBEsol": 0.5, "LDA": 0.4}, "r²SCAN+rVV10": {"anions'_mean_travel_against_the_cations_A": 0.705, "effective_charge_of_an_anion_over_that_travel_e": -2.04, "images": {"charge_switched_uC_per_cm2": [0.0, 7.7, 18.0, 31.5, 48.4, 67.9, 86.8, 103.5, 117.6, 128.6, 136.4], "energy_meV_per_formula_unit": [0.0, 9.5, 40.7, 89.6, 133.3, 150.0, 133.7, 91.5, 43.0, 10.3, 0.8], "largest_force_left_eV_per_A": 0.05}}, "top": {"r²SCAN+rVV10": {"a_b_c_A": [5.269, 4.994, 5.024], "volume_per_cation_site_A3": 33.05, "by_element": {"La": {"coordination": 6.9, "bond_A": 2.391, "bader_charge_e": 2.13}, "Hf": {"coordination": 6.3, "bond_A": 2.121, "bader_charge_e": 2.72}, "Ta": {"coordination": 5.8, "bond_A": 1.995, "bader_charge_e": 3.01}, "O": {"coordination": 3.0, "bond_A": 2.108, "bader_charge_e": -1.35}}, "mean_anion_shifts_from_fluorite_A": {"tetragonal_along_a": 0.365, "polar_along_c": 0.626, "antipolar_along_c": 0.628}}, "gap_eV": {"r²SCAN+rVV10": 4.12, "HSE06": 5.18}}}}, "easiest_uniform_route": {"r²SCAN+rVV10": "by the tetragonal structure or with the layers changing roles (within 2 meV)", "r²SCAN": "with the layers changing roles", "note": "r²SCAN+rVV10 counts the second band with the layers changing roles. The other methods have only the first bands."}, "lowest_free_path_found": {"search": "PET-MAD relaxed 14 paths, towards 3 reversed states. The one that was kept, by its r²SCAN+rVV10 top, began as the route by the tetragonal structure, taken as a moving front. It has 1 high summit in PET-MAD, of which r²SCAN+rVV10 refined 1. No path began from the second, lower band with the layers changing roles, which might have led to a lower one.", "barrier_meV_per_formula_unit": {"r²SCAN+rVV10": 36.7, "HSE06": 33.6}, "r²SCAN+rVV10": {"barrier_eV_per_cell": 1.17, "barrier_over_the_lowest_uniform_one": 0.62, "rows_of_oxygen_at_the_top": {"under a fifth of the way": 1, "on their way": 7, "over four fifths of the way": 0}}, "top": {"r²SCAN+rVV10": {"a_b_c_A": [5.145, 5.12, 5.117], "volume_per_cation_site_A3": 33.7, "by_element": {"La": {"coordination": 8.0, "bond_A": 2.419, "bader_charge_e": 2.15}, "Hf": {"coordination": 6.7, "bond_A": 2.137, "bader_charge_e": 2.74}, "Ta": {"coordination": 6.0, "bond_A": 2.006, "bader_charge_e": 3.04}, "O": {"coordination": 3.3, "bond_A": 2.137, "bader_charge_e": -1.36}}, "mean_anion_shifts_from_fluorite_A": {"tetragonal_along_a": 0.219, "polar_along_c": 0.066, "antipolar_along_c": 0.0}}, "gap_eV": {"r²SCAN+rVV10": 4.13, "HSE06": 5.29}}}, "changes": {"from": "HfO2, stress-free", "the barrier to uniform reversal by the tetragonal structure, in meV per formula unit": {"r²SCAN+rVV10": -26.4, "r²SCAN": -27.9, "PBEsol": -25.2, "LDA": -24.5, "HSE06": -26.9, "methods_agree_on_the_sign": "yes"}, "the barrier to uniform reversal with the layers changing roles, in meV per formula unit": {"r²SCAN+rVV10": -24.8, "r²SCAN": -23.3, "PBEsol": -23.8, "LDA": -22.8, "HSE06": -20.1, "methods_agree_on_the_sign": "yes"}, "the barrier to uniform reversal across the cation planes, in meV per formula unit": {"r²SCAN+rVV10": -17.5, "r²SCAN": -19.9, "PBEsol": -19.4, "LDA": -17.4, "HSE06": -21.2, "methods_agree_on_the_sign": "yes"}, "the barrier on the lowest free path found, in meV per formula unit": {"r²SCAN+rVV10": -24.2, "methods_agree_on_the_sign": "yes among these, but there is no value in r²SCAN, PBEsol and LDA", "note": "The two paths lead to different reversed states, by different routes, which the methods can rank differently."}, "the polarisation that reverses by the tetragonal structure, in μC/cm²": {"r²SCAN+rVV10": -1.8, "r²SCAN": -2.4, "PBEsol": -2.2, "LDA": -2.2, "methods_agree_on_the_sign": "yes"}, "the polarisation that reverses across the cation planes, in μC/cm²": {"r²SCAN+rVV10": 0.0, "r²SCAN": 0.5, "PBEsol": 0.6, "LDA": 0.5, "methods_agree_on_the_sign": "too close to tell"}}, "r²SCAN+rVV10_structure_at_the_top_by_the_tetragonal_structure": {"cell_A": [[10.486, 0.0, 0.0], [0.0, 10.183, 0.0], [0.0, 0.0, 10.158]], "fractional_positions": {"La": "0.0061 0.9998 0.0153; 0.5030 0.4943 0.5146", "Hf": "0.0043 0.0015 0.5130; 0.9930 0.2512 0.2647; 0.9994 0.2501 0.7600; 0.0025 0.5025 0.0107; 0.0033 0.5006 0.5132; 0.9961 0.7442 0.2632; 0.9941 0.7452 0.7596; 0.2447 0.0061 0.2626; 0.2434 0.0032 0.7587; 0.2617 0.2462 0.0045; 0.2547 0.2443 0.5116; 0.2407 0.5054 0.7647; 0.2642 0.7525 0.0218; 0.2540 0.7505 0.5103; 0.5069 0.0067 0.0152; 0.5033 0.9982 0.5126; 0.5048 0.2463 0.2658; 0.4949 0.2421 0.7635; 0.5015 0.5069 0.0136; 0.5086 0.7546 0.2607; 0.7446 0.0076 0.2619; 0.7504 0.9983 0.7636; 0.7562 0.2508 0.0092; 0.7598 0.2444 0.5202; 0.7417 0.5030 0.2585; 0.7486 0.4992 0.7643; 0.7561 0.7536 0.0111; 0.7600 0.7434 0.5063", "Ta": "0.2376 0.4969 0.2627; 0.4944 0.7493 0.7626", "O": "0.1533 0.1424 0.1481; 0.1013 0.1370 0.3922; 0.1473 0.1247 0.6346; 0.1219 0.1472 0.8812; 0.0832 0.3936 0.1614; 0.1564 0.3902 0.3975; 0.0989 0.3790 0.6449; 0.1596 0.3924 0.9066; 0.1587 0.6209 0.1414; 0.1005 0.6332 0.3916; 0.1469 0.6285 0.6375; 0.0965 0.6328 0.8898; 0.1173 0.8649 0.1660; 0.1644 0.8962 0.4147; 0.0882 0.8848 0.6580; 0.1724 0.8785 0.8983; 0.3994 0.1417 0.1343; 0.3539 0.1007 0.3964; 0.3975 0.1242 0.6359; 0.3602 0.1057 0.8897; 0.3300 0.3948 0.1411; 0.3886 0.3455 0.3883; 0.3429 0.3672 0.6572; 0.4141 0.3547 0.9089; 0.4082 0.6431 0.1335; 0.3379 0.6124 0.3773; 0.3908 0.6377 0.6537; 0.3476 0.6101 0.8969; 0.3578 0.8915 0.1435; 0.4142 0.8474 0.4091; 0.3424 0.8726 0.6500; 0.4200 0.8527 0.9022; 0.6448 0.1328 0.1387; 0.6009 0.1239 0.3885; 0.6488 0.1138 0.6354; 0.6051 0.1426 0.8944; 0.5802 0.3943 0.1614; 0.6642 0.3679 0.3928; 0.6132 0.3631 0.6661; 0.6627 0.4044 0.9192; 0.6525 0.6298 0.1324; 0.6166 0.6391 0.3807; 0.6519 0.6352 0.6499; 0.5924 0.6461 0.8893; 0.6023 0.8862 0.1503; 0.6611 0.8864 0.4048; 0.5836 0.8762 0.6609; 0.6583 0.8983 0.9086; 0.8832 0.1344 0.1490; 0.8517 0.1085 0.3970; 0.9018 0.1254 0.6378; 0.8507 0.1284 0.8793; 0.8392 0.3745 0.1486; 0.9114 0.3552 0.4110; 0.8520 0.3723 0.6513; 0.9107 0.3638 0.9018; 0.9023 0.6256 0.1365; 0.8559 0.6073 0.3894; 0.8980 0.6218 0.6370; 0.8474 0.6140 0.8931; 0.8472 0.8677 0.1560; 0.9151 0.8538 0.4065; 0.8386 0.8720 0.6415; 0.8923 0.8565 0.8860"}}, "notes_on_the_results": {"doubts": ["In LDA the band with the layers changing roles turns sharply at its highest image, which thus wasn't climbing when the band ended. So that barrier is only that image's height, and may be no saddle's.", "r²SCAN+rVV10 found no saddle near the free path's top, which was only relaxed across PET-MAD's path, and wasn't relaxed in other functionals."]}, "run_times": ["tighter r²SCAN+rVV10 relaxations of the phases in our DFT code, 13 runs (96 atoms): 53 to 610 s each on 8 vCPUs (AMD EPYC, Intel Xeon).", "one route's r²SCAN+rVV10 relaxations and elastic bands in our DFT code, with starts and steps from PET-MAD, 5 runs (96 atoms): 802 to 2,332 s each on 8 vCPUs (AMD EPYC, Intel Xeon).", "a search for paths with PET-MAD, and its r²SCAN+rVV10 saddles in our DFT code, 2 runs (96 atoms): 1,826 to 2,778 s each on 16 vCPUs (AMD EPYC).", "r²SCAN+rVV10 single points in our DFT code, with a search for lower electronic states and Bader charges (96 atoms): 916 s on 16 vCPUs (AMD EPYC).", "the phases, bands and saddle relaxed again in r²SCAN, in our DFT code, with steps from PET-MAD (96 atoms): 1,937 s on 8 vCPUs (Intel Xeon).", "tighter r²SCAN relaxations of the phases in our DFT code (96 atoms): 737 s on 8 vCPUs (Intel Xeon).", "r²SCAN single points in our DFT code, with a search for lower electronic states (96 atoms): 436 s on 16 vCPUs (AMD EPYC).", "the phases, bands and saddle relaxed again in PBEsol, in our DFT code, with steps from PET-MAD (96 atoms): 1,365 s on 8 vCPUs (AMD EPYC).", "tighter PBEsol relaxations of the phases in our DFT code (96 atoms): 246 s on 8 vCPUs (Intel Xeon).", "PBEsol single points in our DFT code, with a search for lower electronic states (96 atoms): 270 s on 16 vCPUs (Intel Xeon).", "the phases, bands and saddle relaxed again in LDA, in our DFT code, with steps from PET-MAD (96 atoms): 1,668 s on 8 vCPUs (Intel Xeon).", "tighter LDA relaxations of the phases in our DFT code (96 atoms): 721 s on 8 vCPUs (Intel Xeon).", "LDA single points in our DFT code, with a search for lower electronic states (96 atoms): 85 s on 16 vCPUs (AMD EPYC).", "HSE06 single points in our DFT code, with a search for lower electronic states (96 atoms): 81 s on one H200.", "r²SCAN+rVV10 single points in our DFT code, with a search for lower electronic states and Berry phases (96 atoms): 1,906 s on 16 vCPUs (AMD EPYC).", "r²SCAN single points in our DFT code, with a search for lower electronic states and Berry phases (96 atoms): 1,604 s on 16 vCPUs (AMD EPYC).", "PBEsol single points in our DFT code, with a search for lower electronic states and Berry phases (96 atoms): 541 s on 16 vCPUs (AMD EPYC).", "LDA single points in our DFT code, with a search for lower electronic states and Berry phases (96 atoms): 286 s on 16 vCPUs (AMD EPYC).", "r²SCAN+rVV10 single points in our DFT code, with a search for lower electronic states, 3 runs (96 atoms): 97 to 181 s each on 16 vCPUs (AMD EPYC).", "HSE06 single points in our DFT code, with a search for lower electronic states (96 atoms): 99 s on one H100."]}